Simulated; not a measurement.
{"formula": "CaLaN", "space_group": "P4/nmm", "property": "band gap", "method": {"name": "HSE06, without phonons or spin–orbit coupling", "program": "dft", "known_error": "In our tests HSE06 left no gap in two magnets that are measured to have one of about 1 eV or more."}, "notes": ["The calculation keeps the crystal's symmetry, so it could miss a gap that needs orbitals or charges to order, or atoms to pair."], "caution": "The crystal's structure or ground state is in some doubt; see the notes after the results.", "structure": {"origin_choice": 2, "cell": {"a": 3.788, "c": 10.3}, "sites": [["Ca", "2c", 0.25, 0.25, 0.1377], ["La", "2c", 0.25, 0.25, 0.6171], ["N", "2c", 0.25, 0.25, 0.376]], "relaxed_in": "r²SCAN+rVV10", "starting_structure": "a calculated one from the Alexandria database"}, "values": {"band_gap_eV": 0.0}, "ground_state": {"method": "r²SCAN+rVV10", "program": "dft", "energy_above_hull_meV_per_atom": 57, "band_gap_eV": 0.0, "magnetic_order": "ferromagnetic", "kind_of_order_is_decided_in_this_method": false}, "notes_on_the_results": {"notes": ["Neither spin has a gap at the Fermi level in HSE06.", "The remaining notes are on the crystal's structure and ground state.", "The magnetic order is undecided, since no order with opposed spins was tried. DFT often gives a metal weak moments that the real one lacks, so this one's may not be real."]}, "run_times": {"this_property": ["HSE06 single point with band energies (6 atoms, 147 k-points, bands at 9 k-points, spin-polarised): 44 s on 16 vCPUs (AMD EPYC)."]}}